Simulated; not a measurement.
{"title": "GaCl(g) + H* → GaHCl*, at a surface In atom on H-covered InN(0001)", "sort": "insertion in a surface bond", "process": "epitaxy on InN from the vapour, or its doping, pretreatment or contamination", "equation": "GaCl(g) + H* → GaHCl*", "surface": "H-covered InN(0001): the face that ends in In. Three top atoms in four bear H. The site is a surface In atom. In the equation, * marks a group on the surface.", "molecules": ["gallium monochloride"], "series": [{"series": "insertion in a surface bond, as the crystal changes (reaction: GaCl(g) + H* → GaHCl*; face: (0001); cover of the other sites: H)", "what_changes": "the crystal", "here": "InN, at a surface In atom, with one top atom in four uncovered"}, {"series": "insertion in a surface bond, as the reaction changes (crystal: InN; face: (0001); cover of the other sites: H; at a surface In atom, with one top atom in four uncovered)", "what_changes": "the reaction", "here": "GaCl(g) + H* → GaHCl*"}, {"series": "insertion in a surface bond, as the face changes (reaction: GaCl(g) + H* → GaHCl*; crystal: InN; cover of the other sites: H)", "what_changes": "the face", "here": "(0001), at a surface In atom, with one top atom in four uncovered"}], "method": {"slab": "The slab has 8 atomic layers, and was built at the bulk's r²SCAN+rVV10 lattice constants. Its lowest two layers are held, as is the underside's ending of H on three dangling bonds in four and BF₃ on the fourth. The top's reconstruction and cover were chosen, and weren't tested against others. For this record DFT relaxed all but the 45 held atoms of the slab's 126 (In₄₈B₃N₄₈H₁₈F₉), in a periodic cell of 12.25 by 12.25 Å at 120° (1.30 nm²) that is 27.5 Å high.", "dft": "Plane-wave PAW DFT in our DFT code, with a cutoff of 570 eV (around which the plane waves fade out), a 2×2 mesh of k-points shifted from Γ by 0.5 and 0.5 of a step, Gaussian smearing of 0.02 eV and a dipole correction. Each gas is one molecule in a box, at the same cutoff. Structures were converged on r²SCAN+rVV10's own forces, to 0.03 eV/Å unless a doubt says otherwise, by our optimiser, in which a learned potential only chooses the next point. Each energy is then a single point with a search for lower electronic states, magnetic ones included. The values in HSE06-D3(BJ), rev-vdW-DF2 and RPBE are such single points on r²SCAN+rVV10's structures, and not those methods' own minima or saddles. RPBE has no dispersion term, so can put a state that dispersion binds, as it does a large adsorbed molecule, far too high.", "search": "Paths were searched with the potential PET-MAD (PET-MAD-S 1.6, learned from r²SCAN without spin), with D3(BJ) added. From 1 choice of reacting atoms it relaxed 112 poses with the bonds half made, tried to climb from 22 of them to saddles, and drove the bonds from 10 other starts, and found 17 paths, repeats included. 3 of the lowest paths were then tried in DFT. The record gives one that runs downhill from the gas if there is one, and otherwise the lowest, preferring those without side reactions. Each saddle has a negative curvature in DFT, and was followed down on both sides. A lower path, or another reaction altogether, may exist. Any barrier between the gas and the path's start wasn't searched for in DFT.", "zero_point_terms": "They are harmonic, from the vibrations of 7 atoms at and around the reacting bonds, with all the others held. Each is for r²SCAN+rVV10's own states, and needn't suit a method whose value is between others.", "warnings": "The optimiser's points go through the program's interface for dynamics, which can warn of a trajectory's energy whenever the search jumps to an unrelated structure. A real change of electronic state at a given structure shows against its single point, and is then listed as a doubt."}, "known_errors": ["This sort of step hasn't been checked against measurements. Where 17 of our saddles' energies from the gas were set against experiments, mostly for small molecules on silicon and metals, r²SCAN+rVV10 was off by 0.38 eV on average (70% of their mean size), and too low in 16. On the same structures the error was 0.30 eV (55%) in rev-vdW-DF2, 0.28 eV (51%) in RPBE.", "In 94 random steps of this kind, a second search with two to four times the tries found a path more than 0.1 eV lower, or one with no barrier, in 6, where barriers averaged 1.0 eV. Six slower ones hadn't ended, and neither search can find a mechanism that wasn't among its routes.", "On our structures, mostly of non-metals, VASP's single points repeated 133 of r²SCAN+rVV10's barriers to 0.008 eV on average (1% of their mean size), and 159 reaction energies to 0.012 eV (1%). A finer k-mesh moved such values by under 0.01 eV on average (under 1%), and by 0.17 eV at most.", "Energies are electronic ones, extrapolated to no smearing, with no zero-point, thermal or entropy terms and no spin–orbit coupling. They hold for this slab and coverage, and the slab's size wasn't varied for this case."], "reacting_bonds": {"site_and_mechanism": "the Ga atom enters the In–H bond", "bonds_to_form": ["Ga127–In6", "Ga127–H125"], "bonds_to_break": ["In6–H125"]}, "outcome": "One saddle was found on the path.", "values": [{"quantity": "barrier", "definition": "The energy of the saddle less that of the adsorbed complex. The path itself starts 0.26 eV above the latter, and no barrier between those two was calculated.", "eV": {"r²SCAN+rVV10": 1.2, "HSE06-D3(BJ)": 1.33, "rev-vdW-DF2": 1.32, "RPBE": 1.15}, "agreement": "The slab's 3 methods with dispersion span 0.13 eV, or 11% of r²SCAN+rVV10's value.", "zero_point_term_to_add_eV": {"r²SCAN+rVV10": 0.01}}, {"quantity": "saddle's energy from the gas", "definition": "The energy of the saddle less that of the reactants apart. It's negative where the saddle lies below the gas's level.", "eV": {"r²SCAN+rVV10": -0.63, "HSE06-D3(BJ)": -0.6, "rev-vdW-DF2": -0.25, "RPBE": 0.2}, "agreement": "The slab's 3 methods with dispersion agree on the sign, and span 0.38 eV, or 60% of r²SCAN+rVV10's value. RPBE, without dispersion, has the opposite sign to r²SCAN+rVV10.", "zero_point_term_to_add_eV": {"r²SCAN+rVV10": 0.04}}, {"quantity": "reverse barrier", "definition": "The energy of the saddle less that of the path's end.", "eV": {"r²SCAN+rVV10": 1.42, "HSE06-D3(BJ)": 1.45, "rev-vdW-DF2": 1.29, "RPBE": 1.13}, "agreement": "The slab's 3 methods with dispersion span 0.16 eV, or 11% of r²SCAN+rVV10's value.", "zero_point_term_to_add_eV": {"r²SCAN+rVV10": -0.03}}, {"quantity": "adsorption energy", "definition": "The energy of the adsorbed complex less that of the reactants apart. It's negative where the gas binds, before it reacts. Only places near the reacting sites were searched.", "eV": {"r²SCAN+rVV10": -1.84, "HSE06-D3(BJ)": -1.93, "rev-vdW-DF2": -1.57, "RPBE": -0.95}, "agreement": "The slab's 3 methods with dispersion agree on the sign, and span 0.36 eV, or 20% of r²SCAN+rVV10's value. RPBE, without dispersion, has the same sign as r²SCAN+rVV10.", "zero_point_term_to_add_eV": {"r²SCAN+rVV10": 0.03}}, {"quantity": "reaction energy", "definition": "The energy of the path's end less that of the reactants apart. It's negative where the step releases energy. The product is the minimum in which this path ends, and may not be the lowest.", "eV": {"r²SCAN+rVV10": -2.05, "HSE06-D3(BJ)": -2.06, "rev-vdW-DF2": -1.54, "RPBE": -0.93}, "agreement": "The slab's 3 methods with dispersion agree on the sign, and span 0.52 eV, or 25% of r²SCAN+rVV10's value. RPBE, without dispersion, has the same sign as r²SCAN+rVV10.", "zero_point_term_to_add_eV": {"r²SCAN+rVV10": 0.06}}], "rate_constants": {"about": "log₁₀ of rates in s⁻¹ over one saddle at one site, by harmonic transition-state theory. Each takes its method's energies, and r²SCAN+rVV10's quantum vibrations of the atoms that the zero-point terms cover, with those under 50 cm⁻¹ raised to that. The spread is that of the methods with dispersion. It isn't the whole error, since tunnelling, other paths, anharmonic motion and the other atoms' entropy are left out. None is given where a barrier is too low for the theory, or from a molecule that the method binds by under 3kT. They haven't been checked against measurements, and aren't rates of growth or etching.", "tables": [{"of": "From the gas over the saddle. It's for a free site and an ideal gas at 1 Torr, and holds while adsorbed molecules mostly desorb again. None is given where they would mostly fill the site.", "rates": [{"celsius": 550, "log10_per_second": {"r²SCAN+rVV10": null, "HSE06-D3(BJ)": null, "rev-vdW-DF2": 2.7, "RPBE": -0.1}}, {"celsius": 700, "log10_per_second": {"r²SCAN+rVV10": null, "HSE06-D3(BJ)": 4.4, "rev-vdW-DF2": 2.6, "RPBE": 0.2}}]}, {"of": "From the adsorbed complex over the saddle. The molecule can desorb instead, so this doesn't rank gases by how readily they react.", "rates": [{"celsius": 400, "log10_per_second": {"r²SCAN+rVV10": 3.5, "HSE06-D3(BJ)": 2.6, "rev-vdW-DF2": 2.7, "RPBE": 3.9}, "spread_in_decades": 0.9}, {"celsius": 550, "log10_per_second": {"r²SCAN+rVV10": 5.2, "HSE06-D3(BJ)": 4.4, "rev-vdW-DF2": 4.5, "RPBE": 5.5}, "spread_in_decades": 0.8}, {"celsius": 700, "log10_per_second": {"r²SCAN+rVV10": 6.3, "HSE06-D3(BJ)": 5.7, "rev-vdW-DF2": 5.7, "RPBE": 6.6}, "spread_in_decades": 0.6}]}, {"of": "Backwards from the path's end over the saddle.", "rates": [{"celsius": 400, "log10_per_second": {"r²SCAN+rVV10": 2.6, "HSE06-D3(BJ)": 2.4, "rev-vdW-DF2": 3.6, "RPBE": 4.8}, "spread_in_decades": 1.2}, {"celsius": 550, "log10_per_second": {"r²SCAN+rVV10": 4.6, "HSE06-D3(BJ)": 4.4, "rev-vdW-DF2": 5.4, "RPBE": 6.3}, "spread_in_decades": 1.0}, {"celsius": 700, "log10_per_second": {"r²SCAN+rVV10": 5.9, "HSE06-D3(BJ)": 5.7, "rev-vdW-DF2": 6.6, "RPBE": 7.4}, "spread_in_decades": 0.9}]}]}, "states": {"about": "All of these are r²SCAN+rVV10's, unless a key names another method. An atom's number is its place in the cell, and a bonded neighbour is any atom within about 1.3 times the sum of the covalent radii, which at a saddle can be a mere contact. Energies count from the surface before the step, with any arriving gas far away. An imaginary wavenumber is from DFT's curvature along a direction that the optimiser's model gave, so its size is a lower limit. Stiff vibrations are the harmonic ones above 1300 cm⁻¹, of the atoms around the reacting bonds alone. A slab's gap and edges are those of the whole thin slab at its k-points, surface states and underside included, so they aren't the material's own. Those points omit Γ, so they can overstate even the slab's gap, and serve only to compare states. Where a molecule has no bound empty level, its LUMO is a state of its box. The dipole is the whole cell's, and is positive where its positive end is on top.", "in_order": [{"state": "the surface before the step", "is": "a minimum", "lengths_Å": {"In6–H125": 1.73}, "stiff_vibrations_per_cm": [1778], "bonded_neighbours_Å": {"In6": "H125 1.73, N17 2.18, N16 2.20, N20 2.20", "H125": "In6 1.73"}, "bader_charges_e": {"In6": 1.39, "H125": -0.34}, "gap_eV": {"r²SCAN+rVV10": 1.37, "HSE06-D3(BJ)": 1.99}, "band_edges_from_the_vacuum_eV": {"r²SCAN+rVV10": {"highest_filled": -6.63, "lowest_empty": -5.27}, "HSE06-D3(BJ)": {"highest_filled": -7.07, "lowest_empty": -5.08}}, "dipole_e_Å": 0.76}, {"state": "the arriving gas", "is": "a molecule of GaCl", "bonded_neighbours_Å": {"Ga127": "Cl128 2.20"}, "bader_charges_e": {"Ga127": 0.65}, "homo_lumo_gap_eV": {"r²SCAN+rVV10": 4.64, "HSE06-D3(BJ)": 5.15}}, {"state": "the adsorbed complex", "is": "a minimum off the path, the lowest that was found with the gas whole, which may lie at another site", "energy_eV": -1.84, "lengths_Å": {"Cl128–In10": 2.48, "Ga127–H121": 1.94}, "stiff_vibrations_per_cm": [1441], "bonded_neighbours_Å": {"In10": "N24 2.14, N22 2.14, N20 2.15, Cl128 2.48", "H121": "In8 1.83, Ga127 1.94", "Ga127": "H121 1.94, H125 1.94, Cl128 2.58", "Cl128": "In10 2.48, Ga127 2.58"}, "bader_charges_e": {"In10": 1.55, "H121": -0.41, "Ga127": 0.66, "Cl128": -0.65, "sum over the atoms from the gas": 0.0}, "gap_eV": {"r²SCAN+rVV10": 1.26, "HSE06-D3(BJ)": 1.7}, "dipole_e_Å": 0.93, "other_bonds_since_the_reactants": "In10–Cl128 and H121–Ga127 formed"}, {"state": "the path's start", "is": "a minimum", "energy_eV": -1.58, "lengths_Å": {"Ga127–In6": 3.25, "Ga127–H125": 1.82, "In6–H125": 1.89}, "other_bonds_since_the_reactants": "In1–Ga127 and H126–Ga127 formed"}, {"state": "the saddle", "is": "a saddle", "energy_eV": -0.63, "lengths_Å": {"Ga127–In6": 3.12, "Ga127–H125": 1.56, "In6–H125": 3.37}, "angles_deg": {"H125–In6–Ga127": 27, "In6–H125–Ga127": 67}, "imaginary_wavenumber_per_cm": 110, "stiff_vibrations_per_cm": [1897], "bonded_neighbours_Å": {"In6": "N16 2.12, N17 2.13, N20 2.16, Ga127 3.12", "H125": "Ga127 1.56", "Ga127": "H125 1.56, H126 1.81, Cl128 2.20, In1 2.80, In6 3.12"}, "bader_charges_e": {"In6": 1.4, "H125": -0.33, "Ga127": 0.76, "sum over the atoms from the gas": 0.16}, "gap_eV": {"r²SCAN+rVV10": 0.67, "HSE06-D3(BJ)": 1.03}, "dipole_e_Å": 0.64, "other_bonds_since_the_reactants": "In1–Ga127 and H126–Ga127 formed"}, {"state": "the path's end", "is": "a minimum", "energy_eV": -2.05, "lengths_Å": {"Ga127–In6": 2.63, "Ga127–H125": 1.54, "In6–H125": 4.02}, "stiff_vibrations_per_cm": [1983], "bonded_neighbours_Å": {"In6": "N20 2.19, N16 2.20, N17 2.21, Ga127 2.63", "H125": "Ga127 1.54", "Ga127": "H125 1.54, H126 1.79, Cl128 2.41, In6 2.63"}, "bader_charges_e": {"In6": 1.15, "H125": -0.32, "Ga127": 0.8, "sum over the atoms from the gas": 0.18}, "gap_eV": {"r²SCAN+rVV10": 1.27, "HSE06-D3(BJ)": 1.77}, "dipole_e_Å": 0.84, "other_bonds_since_the_reactants": "In1–Cl128 and H126–Ga127 formed"}]}, "structures": {"about": "Positions in Å of the reacting groups and the atoms that hold them, with the vacuum along +z. The slab is periodic in its plane, so two bonded atoms may be printed a cell apart. The minima and saddles are r²SCAN+rVV10's.", "the path's start": "In1 4.08 0.01 17.35; In6 4.08 3.48 17.20; N16 5.14 1.75 16.50; N17 2.03 3.56 16.53; N20 5.12 5.27 16.59; H125 3.84 3.00 19.01; H126 1.61 1.71 19.01; Ga127 3.32 1.32 19.50; Cl128 3.24 1.46 21.64", "the saddle": "In1 4.04 0.13 17.30; In6 4.07 3.41 17.10; N16 5.23 1.76 16.44; N17 2.01 3.54 16.55; N20 5.09 5.25 16.61; H125 3.24 2.93 20.33; H126 1.40 1.70 19.07; Ga127 3.15 1.63 19.49; Cl128 3.31 -0.24 20.64", "the path's end": "In1 4.10 0.01 17.13; In6 4.05 3.50 17.40; N16 5.14 1.79 16.54; N17 2.04 3.58 16.47; N20 5.10 5.25 16.61; H125 2.80 2.75 21.15; H126 1.50 1.99 19.03; Ga127 3.10 2.53 19.65; Cl128 3.96 0.28 19.63"}, "run_times": ["relaxations with the learned potential PET-MAD and D3(BJ) (126 atoms): 32 s on 8 vCPUs (Intel Xeon).", "search for the step's paths with the learned potential PET-MAD and D3(BJ) (128 atoms): 1,737 s on 16 vCPUs (AMD EPYC).", "r²SCAN+rVV10 relaxation in our DFT code, with the learned potential PET-MAD choosing the steps, 3 runs (126 to 128 atoms): 137 to 239 s each on 16 vCPUs (AMD EPYC 9755, Intel Xeon).", "r²SCAN+rVV10 single point in our DFT code, with a search for lower electronic states, 6 runs (126 to 128 atoms): 203 to 610 s each on 16 vCPUs (AMD EPYC, Intel Xeon).", "r²SCAN+rVV10 relaxation of a molecule in our DFT code, with the learned potential PET-MAD choosing the steps (2 atoms): 22 s on 8 vCPUs (AMD EPYC).", "r²SCAN+rVV10 single point of a molecule in our DFT code, with a search for lower electronic states (2 atoms): 35 s on 8 vCPUs (AMD EPYC).", "r²SCAN+rVV10 search for saddles and their ends in our DFT code, with the learned potential PET-MAD choosing the steps (128 atoms): 3,830 s on 16 vCPUs (Intel Xeon).", "rev-vdW-DF2 single point of a molecule in our DFT code, with a search for lower electronic states (2 atoms): 21 s on 8 vCPUs (AMD EPYC).", "RPBE single point of a molecule in our DFT code, with a search for lower electronic states (2 atoms): 11 s on 8 vCPUs (AMD EPYC).", "HSE06-D3(BJ) single point of a molecule in our DFT code, with a search for lower electronic states (2 atoms): 19 s on 8 vCPUs (AMD EPYC).", "rev-vdW-DF2 single point in our DFT code, with a search for lower electronic states (126 atoms): 184 s on 16 vCPUs (Intel Xeon).", "RPBE single point in our DFT code, with a search for lower electronic states (126 atoms): 194 s on 16 vCPUs (Intel Xeon).", "HSE06-D3(BJ) single point in our DFT code, with a search for lower electronic states (126 atoms): 1,958 s on 16 vCPUs (Intel Xeon).", "rev-vdW-DF2 single points on 3 structures in our DFT code, with a search for lower electronic states (128 atoms): 1,559 s on 16 vCPUs (Intel Xeon).", "RPBE single points on 3 structures in our DFT code, with a search for lower electronic states (128 atoms): 843 s on 16 vCPUs (Intel Xeon).", "HSE06-D3(BJ) single points on 3 structures in our DFT code, with a search for lower electronic states (128 atoms): 3,522 s on 16 vCPUs (AMD EPYC).", "r²SCAN+rVV10 force constants by finite differences in our DFT code, 4 runs (126 to 128 atoms): 609 to 2,042 s each on 16 vCPUs (AMD EPYC, Intel Xeon).", "r²SCAN+rVV10 force constants by finite differences in our DFT code (2 atoms): 49 s on 8 vCPUs (Intel Xeon)."]}